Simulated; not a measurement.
{"formula": "YSc3Ga4", "space_group": "P4/mmm", "property": "plasma frequency and Fermi velocity", "method": {"name": "r²SCAN", "program": "The DFT code and BoltzTraP2 26.3.1", "known_error": "In our tests on 28 metals, its plasma frequencies missed the measured ones by 13% in the median and were mostly too high, most of all in the magnets Fe and FeSn, at 1.7 and 2.6 times the measured."}, "notes": ["BoltzTraP2 interpolated the bands from 2100 irreducible k-points. The sums over the Fermi surface are at 300 K, without spin–orbit coupling. The plasma frequency is Drude's, unscreened. All electrons are taken to have one mean free path λ, which isn't calculated. Correlations that make electrons heavier are left out."], "structure": {"cell": {"a": 4.807, "c": 6.806}, "sites": [["Y", "1a", 0, 0, 0], ["Sc", "1b", 0, 0, 0.5], ["Sc", "1c", 0.5, 0.5, 0], ["Sc", "1d", 0.5, 0.5, 0.5], ["Ga", "4i", 0, 0.5, 0.2625]], "relaxed_in": "r²SCAN", "starting_structure": "a calculated one from the Alexandria database"}, "values": {"plasma_frequency_eV": 3.93, "rms_fermi_velocity_1e5_m_per_s": 5.39, "resistivity_times_mean_free_path_1e-16_ohm_m2": 19.3, "lowest_plasma_frequency_eV": 3.78, "highest_plasma_frequency_eV": 4.0, "resistivity_times_mean_free_path_along_best_axis_1e-16_ohm_m2": 19.2, "resistivity_times_mean_free_path_along_worst_axis_1e-16_ohm_m2": 19.6}, "ground_state": {"method": "r²SCAN", "program": "dft", "energy_above_hull_meV_per_atom": 89, "magnetic_order": "none"}, "notes_on_the_results": {"notes": ["The plasma frequency is 4.00 eV in the ab plane and 3.78 along c, with a root mean square of 3.93. On their own k-mesh, these sums have 0.40 states per eV and atom at the Fermi level.", "The resistivity times λ is 19.2 × 10⁻¹⁶ Ω m² in the ab plane and 19.6 along c, with a harmonic mean of 19.3."]}, "run_times": {"this_property": ["r²SCAN single point with band energies, 2 runs (8 atoms, 256 k-points): 10 s (bands at 60 k-points) and 14 s (bands at 135 k-points) on 4 vCPUs (AMD EPYC).", "r²SCAN single point with band energies, 7 runs (8 atoms, 256 k-points): from 8 s (bands at 320 k-points) to 33 s (bands at 2,100 k-points) on 16 vCPUs (AMD EPYC), summing to 95 s.", "BoltzTraP2, band interpolation and Boltzmann transport, 5 runs (8 atoms, 6 bands): from 5 s (60 irreducible k-points) to 32 s (2,100 irreducible k-points) on 4 vCPUs (Intel Xeon), summing to 58 s.", "Together these used 31 vCPU-minutes."]}}